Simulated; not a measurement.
{"formula": "WFe14Al", "space_group": "P4/mmm", "property": "magnetic ground state among collinear orders", "method": {"name": "r²SCAN", "program": "dft", "known_error": "On metals of V to Ni other than oxides and halides in our tests, it told rightly whether a magnet has a net moment or is an antiferromagnet in 82 of 96, made strong magnets' net moments 14% too large on average, and gave moments to 13 of 22 that have no magnetic order. Its competing phases and elements may have used any of our builds. Put on one zero, their energies agreed within 0.13 meV per atom in nine of ten, but about one magnetic run in fifty ended in another state."}, "notes": ["The moments are spins alone, and a site's is that within a sphere whose radius is about 0.4 of its atom's shortest bond.", "A label such as Fe1 counts that element's sites, in the structure's order.", "The values with spin–orbit coupling rest on a further run, with no atom moved and the spins started along c. All the others leave it out.", "Moments that are too large can reverse the polarisation's sign, as they do in iron.", "r²SCAN puts the magnetic metals Cr, Fe and Co too low in energy beside many of their compounds, so one that has been made can seem unstable, most of all where that element is among its competing phases.", "In our tests r²SCAN made most magnetic metals' net moments too large, a few by over half. A weak moment can be several times too large, and even a large one may not be real.", "The magnetic orders were compared without spin–orbit coupling, which is strong on W, and can change which is lowest."], "caution": "Some of these results are doubtful; see the notes after them.", "values": {"magnetic_order": "ferrimagnetic", "kind_of_order_is_decided_in_this_method": true, "net_moment_μB_per_formula_unit": 34.11, "magnetisation_T": 2.07, "site_moments_μB": {"W": -0.72, "Fe1": 2.74, "Fe2": 2.82, "Fe3": 2.84, "Fe4": 2.66, "Fe5": 2.58, "Al": -0.14}, "spin_polarisation_at_fermi_level_percent": -31, "with_spin_orbit": {"sizes_of_spin_moments_μB": {"W": 0.72, "Fe": {"from": 2.56, "to": 2.83}}, "net_spin_moment_μB_per_formula_unit": 33.89}, "without_it_on_the_same_k_points": {"sizes_of_spin_moments_μB": {"W": 0.73, "Fe": {"from": 2.56, "to": 2.83}}, "net_spin_moment_μB_per_formula_unit": 33.88}, "list_of_orders": [{"order": "parallel spins on Fe1, Fe2, Fe3, Fe4 and Fe5 with W opposed", "energy_meV_per_magnetic_atom": 0}, {"order": "spins opposed in none of the Fe2–Fe5 pairs at 2.48 Å, all of the Fe1–Fe5 pairs at 2.48 Å and none of the Fe4–Fe5 pairs at 2.52 Å", "energy_meV_per_magnetic_atom": 97}, {"order": "spins opposed in none of the Fe2–Fe5 pairs at 2.48 Å, none of the Fe1–Fe5 pairs at 2.48 Å and half of the Fe4–Fe5 pairs at 2.52 Å", "energy_meV_per_magnetic_atom": 99}, {"order": "spins opposed in all of the Fe2–Fe5 pairs at 2.48 Å, none of the Fe1–Fe5 pairs at 2.48 Å and half of the Fe4–Fe5 pairs at 2.52 Å", "energy_meV_per_magnetic_atom": 210}]}, "structure": {"cell": {"a": 5.734, "c": 5.847}, "sites": [["W", "1a", 0, 0, 0], ["Fe", "1b", 0, 0, 0.5], ["Fe", "1d", 0.5, 0.5, 0.5], ["Fe", "2e", 0, 0.5, 0.5], ["Fe", "2f", 0, 0.5, 0], ["Fe", "8r", 0.2503, 0.2503, 0.2554], ["Al", "1c", 0.5, 0.5, 0]], "relaxed_in": "r²SCAN", "starting_structure": "a calculated one from the Alexandria database"}, "ground_state": {"method": "r²SCAN", "program": "dft", "energy_above_hull_meV_per_atom": 37}, "notes_on_the_results": {"notes": ["By their coarse meshes of k-points, the list's energies can be several meV off.", "The polarisation is averaged over about 0.1 eV, and is negative since it favours the minority spin.", "This is the lowest state found from 25 collinear starts. The list's distances and energies, per Fe, are from rougher runs with fewer k-points, on the structure relaxed from parallel spins. With the two compared states relaxed and with the full k-points, the best other state whose large spins aren't parallel (spins opposed in none of the Fe2–Fe5 pairs at 2.48 Å, none of Fe1–Fe5 at 2.48 Å and half of Fe4–Fe5 at 2.52 Å) lies 92 meV per Fe higher. The list leaves out further states, from +116 up."]}}